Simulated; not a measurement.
{"formula": "ZrSeS", "space_group": "P3m1", "property": "relaxed structure and ground state", "method": {"name": "LAK", "program": "VASP 6.6.1", "in_general": "The crystal is relaxed with density functional theory in VASP, a plane-wave PAW code, using LAK, a meta-GGA functional, with spin. DFT starts from a learned potential's guess (PET-MAD or PET-OMat) where that lies near the starting structure, and from the starting structure too where the guess goes far. A few collinear magnetic orders are tried wherever a moment survives, and the relaxation keeps the starting symmetry unless such an order lowers it. All this is at 0 K, for perfectly ordered crystals, without zero-point energy, spin–orbit coupling, a Hubbard U or long-range dispersion forces. VASP gives the energies, forces and stresses, and our own optimiser moves the atoms and the cell, with the stress corrected for the finite cutoff.", "caveats": ["Real crystals have S and Se mixed at random. This is an ordered model, with S on one side of each layer and Se on the other."]}, "structure": {"cell": {"a": 3.799, "c": 6.224}, "sites": [["Zr", "1a", 0, 0, 0], ["Se", "1b", "1/3", "2/3", 0.2603], ["S", "1c", "2/3", "1/3", 0.7792]], "relaxed_in": "LAK", "starting_structure": "a calculated one from the Materials Project", "before_relaxation": {"space_group": "P3m1", "cell": {"a": 3.75, "c": 6.235}, "sites": [["Zr", "1a", 0, 0, 0], ["Se", "1b", "1/3", "2/3", 0.2591], ["S", "1c", "2/3", "1/3", 0.7784]]}}, "values": {"volume_Å3_per_atom": 25.92, "density_g_per_cm3": 4.32, "formation_energy_eV_per_atom": -1.649, "band_gap_eV": 1.27, "least_direct_gap_eV": 1.74, "magnetic_order": "none"}, "notes_on_the_results": {"notes": ["Relaxed ZrSeS: space group P3m1, 3 atoms in the primitive cell, 25.92 Å³ per atom, 4.32 g/cm³", "Neighbours: Zr has 3 S at 2.59 Å and 3 Se at 2.73 Å [ZrS₃Se₃ octahedron, angles 88 to 94°]. Se has 3 Zr at 2.73 Å. S has 3 Zr at 2.59 Å. The shortest Zr–Zr distance is 3.80 Å.", "The strongest bonds, judged by their lengths, form layers, and the shortest contact between those is Se–S at 3.90 Å.", "Formation energy: −1.649 eV per atom, from hcp Zr (space group P6_3/mmc), trigonal Se (space group P3_121) and orthorhombic S₈ (space group Fddd).", "Magnetism: no moments survive from a start with parallel spins.", "Band gap (LAK): 1.27 eV, indirect, from Γ to L. The least direct gap is 1.74 eV, at Γ."]}, "run_times": {"this_calculation": ["VASP, LAK single point (3 atoms, 75 k-points, spin-polarised, light settings): 28 s on 4 vCPUs (AMD EPYC).", "The learned potential PET-OMat, finite-difference Hessian to precondition DFT's relaxation, 2 runs (3 atoms): 7 to 9 s each on 4 vCPUs (AMD EPYC).", "VASP, LAK relaxation, 2 runs (3 atoms, 4 steps): 68 s (75 k-points) and 1.9 min (288 k-points) on 4 vCPUs (AMD EPYC).", "VASP, LAK single point with band energies (3 atoms, 144 k-points, bands at 151 k-points): 1.9 min on 4 vCPUs (AMD EPYC).", "Together these used 23 vCPU-minutes."]}}